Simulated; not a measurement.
{"formula": "Tl2PbNiO6", "space_group": "C2", "property": "plasma frequency and Fermi velocity", "method": {"name": "r²SCAN+U (U = 2.4 eV on Ni)", "program": "The DFT code and BoltzTraP2 26.3.1", "known_error": "In our tests on 28 metals, its plasma frequencies missed the measured ones by 13% in the median and were mostly too high, most of all in the magnets Fe and FeSn, at 1.7 and 2.6 times the measured."}, "notes": ["The sums over the Fermi surface are at 300 K, without spin–orbit coupling. The plasma frequency is Drude's, unscreened. All electrons are taken to have one mean free path λ, which isn't calculated. Correlations that make electrons heavier are left out.", "These figures depend on the U, and this method can leave a real Mott insulator metallic.", "These are the figures of the magnetic order that is given, and can change much with that order.", "The remaining notes are on the crystal's structure and ground state.", "r²SCAN+U can choose the wrong magnetic order, or give one to a crystal that really has none."], "caution": "Some of these results are doubtful; see the notes after them.", "structure": {"cell": {"a": 9.855, "b": 5.673, "c": 5.434, "beta": 121.95}, "sites": [["Tl", "4c", 0.2494, 0, 0.7178], ["Pb", "2a", 0, 0.9768, 0], ["Ni", "2b", 0, 0.4764, 0.5], ["O", "4c", 0.0819, 0.2366, 0.3355], ["O", "4c", 0.0827, 0.7242, 0.3495], ["O", "4c", 0.2515, 0.9345, 0.1028]], "relaxed_in": "r²SCAN+U (U = 2.4 eV on Ni)", "starting_structure": "a calculated one from the Alexandria database"}, "values": {"plasma_frequency_eV": 0.61, "rms_fermi_velocity_1e5_m_per_s": 2.26, "resistivity_times_mean_free_path_1e-16_ohm_m2": 508, "lowest_plasma_frequency_eV": 0.57, "highest_plasma_frequency_eV": 0.62, "resistivity_times_mean_free_path_along_best_axis_1e-16_ohm_m2": 399, "resistivity_times_mean_free_path_along_worst_axis_1e-16_ohm_m2": 713}, "ground_state": {"method": "r²SCAN+U", "program": "dft", "energy_above_hull_meV_per_atom": 60, "magnetic_order": "antiferromagnetic"}, "notes_on_the_results": {"notes": ["The plasma frequency is 0.57 eV at 13° from a and 0.62 across that direction, with a root mean square of 0.61. On their own k-mesh, these sums have 0.035 states per eV and atom at the Fermi level.", "The resistivity times λ is 399 × 10⁻¹⁶ Ω m² along b, 499 at 4° from c and 713 at 4° from the normal to the bc plane, with a harmonic mean of 508.", "A check of the slopes at some points suggests that the interpolation makes the plasma frequency about 4% too low.", "In this method it has few carriers, whose number rests on a slight overlap of the bands, so these figures are only rough.", "The remaining notes are on the crystal's structure and ground state.", "The crystal comes out as a metal with its U, which suits insulators: a U favours moments, and an order of charges or orbitals that would open a gap can be missed."]}, "run_times": {"this_property": ["r²SCAN+U single point with band energies, 32 runs (20 atoms, 432 k-points, spin-polarised): from 2.4 min (bands at 528 k-points) to 8.3 min (bands at 384 k-points) on 16 vCPUs, summing to 2.4 h.", "BoltzTraP2, band interpolation and Boltzmann transport, 3 runs (20 atoms, 6 bands): from 4 s (141 irreducible k-points) to 13 s (1,154 irreducible k-points) on 4 vCPUs (AMD EPYC), summing to 22 s.", "BoltzTraP2, band interpolation and Boltzmann transport, 2 runs (20 atoms, 6 bands): 26 s (3,175 irreducible k-points) and 3.1 min (8,977 irreducible k-points) on 32 vCPUs (AMD EPYC).", "Together these used 40 vCPU-hours."]}}